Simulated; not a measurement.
{"formula": "Sc3Pt2In3", "space_group": "P-62m", "property": "Bader charges", "method": {"name": "r²SCAN, with Bader's analysis of the density", "program": "our DFT code", "known_error": "In our tests on over 100 crystals, our DFT code's and VASP's mean charges of an element differed by 0.01 e in the median, and by about 0.3 e at most, in perchlorates, where our DFT code's match a calculation with all the electrons."}, "notes": ["A Bader charge is not an oxidation state: in a salt it's usually smaller, and in an alloy it also counts how the atoms share the space.", "Our own script averages the atoms' charges, and gives any maximum of the density on a bond between two like atoms of a non-metal or metalloid to those atoms.", "Electrons between the atoms, as in an electride, count as an atom's unless the density has a maximum there.", "The values leave out spin–orbit coupling."], "structure": {"cell": {"a": 7.465, "c": 3.355}, "sites": [["Sc", "3f", 0.4218, 0, 0], ["Pt", "2d", "1/3", "2/3", 0.5], ["In", "3g", 0.7664, 0, 0.5]], "relaxed_in": "r²SCAN", "starting_structure": "a calculated one from the Open Quantum Materials Database"}, "values": {"mean_charges_e": {"Sc": 1.59, "Pt": -1.83, "In": -0.38}, "mean_basin_volumes_Å3": {"Sc": 11.2, "Pt": 26.5, "In": 25.2}}, "ground_state": {"method": "r²SCAN", "program": "our DFT code", "energy_above_hull_meV_per_atom": 0, "magnetic_order": "none"}, "run_times": {"this_property": ["Our DFT code, r²SCAN single point with Bader charges (8 atoms, 735 k-points): 20 s on 4 vCPUs (AMD EPYC)."]}}